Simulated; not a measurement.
{"formula": "LiVN2", "space_group": "Pna2_1", "property": "Bader charges", "method": {"name": "r²SCAN, with Bader's analysis of the density", "program": "our DFT code", "known_error": "In our tests on over 100 crystals, our DFT code's and VASP's mean charges of an element differed by 0.01 e in the median, and by about 0.3 e at most, in perchlorates, where our DFT code's match a calculation with all the electrons."}, "notes": ["A Bader charge is not an oxidation state: in a salt it's usually smaller, and in an alloy it also counts how the atoms share the space.", "Our own script averages the atoms' charges, and gives any maximum of the density on a bond between two like atoms of a non-metal or metalloid to those atoms.", "The remaining notes are on the crystal's structure and ground state.", "The gap in r²SCAN is typically 20 to 30% too narrow, by our tests."], "structure": {"cell": {"a": 5.417, "b": 6.589, "c": 5.018}, "sites": [["Li", "4a", 0.0819, 0.123, 0], ["V", "4a", 0.0744, 0.6254, 0.0134], ["N", "4a", 0.0543, 0.5997, 0.3677], ["N", "4a", 0.1047, 0.154, 0.4246]], "relaxed_in": "r²SCAN", "starting_structure": "a calculated one from the Materials Project"}, "values": {"mean_charges_e": {"Li": 0.89, "V": 2.0, "N": -1.45}, "mean_basin_volumes_Å3": {"Li": 3.2, "V": 7.9, "N": 16.8}}, "ground_state": {"method": "r²SCAN", "program": "our DFT code", "energy_above_hull_meV_per_atom": 0, "magnetic_order": "none"}, "run_times": {"this_property": ["Our DFT code, r²SCAN single point with Bader charges (16 atoms, 200 k-points): 21 s on 4 vCPUs (AMD EPYC)."]}}